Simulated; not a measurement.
{"formula": "NbV5Rh2", "space_group": "P-4m2", "property": "relaxed structure and formation energy", "method": {"name": "r²SCAN", "program": "dft", "known_error": "On alloys and other crystals with few anions or none in our tests, it missed measured formation enthalpies by 0.05 eV per atom and volumes by 1.5% on average. Its competing phases and elements may have used any of our builds. Put on one zero, their energies agreed within 0.13 meV per atom in nine of ten, but about one magnetic run in fifty ended in another state."}, "notes": ["A learned potential took the relaxation's first steps, and DFT finished it. No distortion of lower symmetry was looked for, except any that an order of spins or orbitals brings, so the crystal may be unstable against one.", "The hull is built from a list of measured and predicted phases of these elements, in the same method. Most of those were relaxed by a learned potential and then loosely by DFT, which in a few left the potential's cell as it was.", "In our tests the cohesive energies of 22 transition metals missed by 0.4 eV per atom on average, and a compound carries its elements' errors in proportion.", "The states at the Fermi level are averaged over about 0.1 eV.", "A label such as V1 counts that element's sites, in the structure's order.", "The formation energy is relative to bcc Nb, bcc V and fcc Rh.", "Our list of phases has no other structure of this formula, so none was compared."], "structure": {"cell": {"a": 4.812, "c": 4.844}, "sites": [["Nb", "1a", 0, 0, 0], ["V", "1d", 0, 0, 0.5], ["V", "4k", 0.2522, 0.5, 0.2541], ["Rh", "2g", 0, 0.5, 0.7445]], "relaxed_in": "r²SCAN", "before_relaxation": {"source": "a calculated one from the Open Quantum Materials Database", "space_group": "P-4m2", "cell": {"a": 4.809, "c": 4.861}, "sites": [["Nb", "1a", 0, 0, 0], ["V", "1d", 0, 0, 0.5], ["V", "4k", 0.2525, 0.5, 0.254], ["Rh", "2g", 0, 0.5, 0.7434]]}}, "values": {"formation_energy_eV_per_atom": -0.322, "energy_above_hull_meV_per_atom": 35, "cohesive_energy_eV_per_atom": 5.41, "band_gap_eV": 0.0, "states_at_fermi_level_per_eV_per_atom": 0.55, "unenhanced_sommerfeld_coefficient_mJ_per_K2_per_mol_of_atoms": 1.29, "density_g_per_cm3": 8.19, "volume_Å3_per_atom": 14.02, "magnetic_order": "none", "dimensions_of_bonding": 3, "is_polar": false, "nearest_neighbours_Å": {"V–V": 2.38, "Nb–V": 2.42, "V–Rh": 2.67}, "neighbours": {"Nb": "10 V (2 at 2.42 and 8 at 2.96 Å) and 4 Rh at 2.71 Å", "V1": "2 Nb at 2.42 Å (180° apart), 4 Rh at 2.68 Å and 8 V at 2.95 Å", "V2": "8 V (2 at 2.38 to 2.43 and 6 at 2.92 to 2.98 Å), 4 Rh (1 at 2.67, 2 at 2.69 and 1 at 2.75 Å) and 2 Nb at 2.96 Å", "Rh": "10 V at 2.67 to 2.75 Å and 2 Nb at 2.71 Å [icosahedron]"}, "lowest_mixture_of_other_formulas": [{"formula": "V3Rh", "space_group": "Pm-3n", "share_of_atoms": 0.833, "formation_energy_eV_per_atom": -0.365, "structure_is_from": "the Materials Project"}, {"formula": "Nb3Rh", "space_group": "Pm-3n", "share_of_atoms": 0.167, "formation_energy_eV_per_atom": -0.315, "structure_is_from": "the Materials Project"}], "energy_above_that_mixture_meV_per_atom": 35}, "notes_on_the_results": {"notes": ["No lower state came from starting with parallel or opposed spins."]}, "run_times": {"relaxation_and_ground_state": ["The learned potential PET-OMat, first guess at the structure, which DFT may not use (8 atoms): 8 s on 4 vCPUs (Intel Xeon).", "r²SCAN single point, 11 runs: from 8 s (8 atoms, 250 k-points, light settings) to 43 s (16 atoms, 144 k-points, spin-polarised, light settings) on 4 vCPUs (AMD EPYC), summing to 3.7 min.", "r²SCAN single point (16 atoms, 144 k-points, spin-polarised, light settings): 13 s on 16 vCPUs (AMD EPYC).", "r²SCAN relaxation (8 atoms, 320 k-points, 5 steps): 19 s on 4 vCPUs (AMD EPYC).", "r²SCAN single point with band energies (8 atoms, 392 k-points, bands at 193 k-points): 27 s on 4 vCPUs (AMD EPYC).", "Together these used 22 vCPU-minutes."]}}